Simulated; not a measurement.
{"material": "amorphous SiO₂/largely crystalline HfO₂ with an oxide layer of 75% In and 25% Ca", "family": "dipole layers between amorphous silica and largely crystalline hafnia", "design": {"dopant": "Ca", "codopant": "In", "share": 75}, "added_cations_1e14_per_cm2": {"Ca": 1.81, "In": 5.44}, "method": "Learned potentials made this structure. NEP89 quenched the two films, and PET-MAD relaxed them, and then, with every mass set to 25 u, melted the middle of the stack at 5000 K, held it at 3200 K for 4.5 ps, cooled it to 1400 K in 9 ps and then to 100 K, and relaxed it. r²SCAN at 500 eV (PAW, Γ point, dipole correction) then relaxed it for up to 12 steps, towards 0.12 eV/Å. Atoms tagged 0 stayed where the potentials put them, and those tagged 2 moved as one body. The undoped stacks' and crystalline oxides' values were calculated beforehand in the DFT code, with the same PAW files. A threshold shift is the vacuum step of a blank, which is the same stack with a layer of HfO₂, less this stack's.", "check_against_measurements": "This method missed its check: for six elements, differences between mean shifts were 0.32 V off, where 0.25 was allowed and predicting no change gives 0.44. That supports a large change's direction, and not its size. The other quantities are unchecked. No measured shift was compared for Ca. No measured shift was compared for In.", "limits": "There is no silicon channel, gate metal or fixed charge, and the layer was put at the interface by hand. The potentials have no explicit long-range electrostatics. PET-MAD's energies favour large dipoles more than r²SCAN's do, so it probably exaggerates differences between layers. The slab's free faces can set its gap. The melt's height is fixed by an assumed volume for each oxide, which the added thickness mostly repeats.", "note": "This is one small glass. Its step scatters from glass to glass by 0.6 to 1.2 V, depending on the layer, so only the mean of many is a prediction. A state's shares are as the DFT code divides it among the atoms, and another division would give other shares.", "zero_of_the_shifts": "The blank only adds HfO₂ to HfO₂, which should shift nothing, yet its vacuum step lies 0.26 ± 0.05 V from that of the stack with no layer, for an unknown cause. So the zero of these shifts is unsure by about that much, and those from the blank were mostly more negative than the measured ones.", "threshold_shift_of_all_cells_V": {"mean": -0.485, "standard_error": 0.079, "cells": 127, "mean_from_the_stack_with_no_layer": -0.219}, "r2SCAN": {"vacuum_step_hafnia_less_silica_eV": -1.03, "slab_gap_eV": 3.572, "highest_filled_state_shares": {"Si": 0.0, "O": 0.95, "Hf": 0.04, "Ca": 0.0, "In": 0.0}, "lowest_empty_state_shares": {"Si": 0.03, "O": 0.56, "Hf": 0.1, "Ca": 0.02, "In": 0.29}, "threshold_shift_V": -1.275, "largest_force_left_eV_per_angstrom": 0.319, "dopants": {"Ca": {"effective_coordination_number": 3.64, "oxygen_bond_angstrom": 2.318, "share_of_its_oxygens_on_Si": 0.86, "share_of_its_oxygens_on_Hf": 0.14}, "In": {"effective_coordination_number": 4.59, "oxygen_bond_angstrom": 2.128, "share_of_its_oxygens_on_Si": 0.33, "share_of_its_oxygens_on_Hf": 0.74}}, "Si_O_Si_bridges": 40, "oxygens_on_one_Si": 16, "O_O_bonds": 0}, "structure_from_the_learned_potentials": {"cell_angstrom": [10.5, 10.5, 29.0], "elements": "Si O Si Si Si O O Si O O Si O O O O O Si O Si O O O O Si O Si Si O O O O Si O O O Si Si Si O O O Si Si Si Si O Si O O O O O O Si O O Si O O O O O O O O O Si O O Si O O Hf Hf O O O O Hf O Hf O O O O O O O Hf O O O O Hf Hf O O O Hf Hf O O Hf Hf O O O Hf O O O O O O O Hf Hf O Hf O O O O O O O O Hf O Hf O Hf Hf O O Hf O Hf O Hf O Hf Hf O Ca O O O O O O In In Ca O In O In O O In O In", "tags": "0001010000011000011101010110001101000011101101101010110000110100111010112122212111221112112122221221222122112211222122111122111212112112212211111111111111111111111", "positions_angstrom": [[4.517, 4.554, 6.326], [3.075, 4.313, 7.02], [4.161, 9.939, 6.343], [5.318, 7.822, 13.523], [8.043, 7.101, 6.409], [4.262, 0.77, 10.37], [4.951, 3.144, 5.67], [3.866, 0.668, 8.824], [1.1, 3.578, 8.686], [8.564, 9.489, 8.775], [5.426, 1.963, 6.687], [0.315, 1.285, 11.764], [3.29, 10.195, 12.473], [9.339, 2.092, 8.414], [1.422, 2.11, 6.579], [8.844, 5.83, 5.812], [1.598, 0.598, 7.16], [5.802, 9.269, 13.19], [4.145, 0.967, 11.962], [8.344, 0.074, 11.114], [9.036, 8.365, 6.471], [1.219, 8.651, 12.743], [6.899, 2.22, 7.252], [8.708, 6.638, 11.75], [2.257, 0.732, 8.638], [6.124, 5.656, 11.344], [8.888, 9.3, 10.34], [7.51, 6.721, 7.906], [4.508, 1.939, 8.041], [8.569, 0.456, 6.518], [8.17, 7.965, 10.979], [0.844, 7.836, 11.234], [5.689, 4.797, 7.433], [3.721, 7.564, 13.071], [2.621, 10.382, 6.124], [6.006, 6.187, 8.205], [9.541, 4.578, 6.528], [8.461, 1.982, 7.033], [6.055, 6.758, 12.569], [5.714, 6.096, 9.811], [0.005, 9.011, 10.497], [9.264, 9.726, 7.307], [2.79, 8.891, 13.282], [9.283, 6.241, 14.746], [1.624, 3.633, 7.133], [8.228, 5.082, 15.367], [10.267, 2.776, 12.018], [5.227, 0.574, 5.872], [5.589, 1.375, 12.567], [0.638, 4.596, 6.269], [2.806, 9.167, 14.843], [5.017, 7.252, 7.485], [0.306, 10.017, 15.476], [5.851, 8.402, 16.556], [9.304, 4.631, 8.162], [4.519, 5.859, 5.335], [5.155, 7.275, 5.858], [0.322, 10.137, 7.352], [5.079, 4.556, 11.872], [6.402, 7.074, 17.363], [6.736, 7.377, 5.474], [9.227, 7.545, 15.706], [4.384, 8.617, 5.437], [4.37, 9.854, 7.983], [2.192, 7.21, 10.747], [9.832, 3.515, 10.635], [2.154, 2.732, 13.535], [8.979, 3.137, 6.011], [5.362, 7.658, 15.17], [10.008, 3.449, 9.047], [3.345, 2.315, 12.485], [3.69, 0.983, 16.531], [3.642, 2.887, 22.145], [0.163, 7.318, 18.21], [8.885, 1.476, 21.659], [3.644, 1.515, 23.619], [1.895, 4.005, 21.842], [1.612, 8.94, 17.823], [0.143, 2.891, 22.14], [6.967, 8.39, 20.044], [5.46, 7.084, 19.33], [6.868, 5.508, 19.464], [5.391, 1.477, 21.659], [3.64, 6.775, 23.59], [0.041, 3.191, 16.28], [0.067, 8.452, 20.025], [4.046, 8.383, 20.063], [1.897, 9.262, 21.831], [7.438, 5.292, 17.244], [8.73, 10.376, 14.073], [7.143, 4.336, 23.663], [1.352, 6.221, 17.07], [3.639, 4.333, 23.665], [0.146, 8.145, 22.111], [5.391, 5.483, 23.228], [8.891, 4.002, 21.848], [8.937, 6.256, 18.254], [3.648, 9.571, 23.649], [8.896, 0.221, 23.236], [2.091, 10.222, 16.346], [5.39, 4.003, 21.853], [0.145, 4.336, 23.657], [7.145, 8.142, 22.115], [3.235, 2.013, 18.152], [0.142, 6.775, 23.583], [5.388, 6.73, 21.637], [5.27, 1.782, 18.566], [10.09, 2.162, 18.139], [5.4, 9.26, 21.834], [1.895, 6.735, 21.632], [6.842, 9.639, 16.173], [7.083, 0.192, 18.984], [7.14, 1.517, 23.62], [0.147, 9.573, 23.649], [0.145, 1.516, 23.61], [8.672, 9.678, 19.612], [3.647, 8.143, 22.112], [7.14, 6.776, 23.591], [5.19, 10.172, 19.656], [0.406, 5.755, 19.606], [4.188, 5.574, 19.287], [8.649, 3.74, 18.017], [8.887, 6.732, 21.633], [7.149, 9.572, 23.654], [10.08, 0.567, 19.457], [6.8, 2.33, 15.259], [1.379, 1.202, 17.784], [1.894, 5.483, 23.221], [1.57, 1.48, 14.337], [7.14, 2.889, 22.146], [10.435, 3.212, 19.894], [9.017, 4.768, 19.757], [8.892, 5.483, 23.223], [8.788, 1.114, 16.843], [8.656, 6.76, 13.357], [5.398, 0.221, 23.238], [1.898, 1.479, 21.657], [1.442, 4.59, 15.999], [8.895, 9.26, 21.831], [1.898, 0.221, 23.235], [3.331, 0.409, 19.508], [5.565, 3.814, 19.399], [8.936, 9.547, 15.972], [0.209, 5.52, 14.657], [2.876, 5.426, 11.772], [3.614, 3.164, 19.998], [5.89, 4.087, 17.435], [9.099, 2.815, 13.136], [1.12, 3.611, 12.586], [2.821, 3.873, 14.525], [7.269, 3.123, 20.139], [7.201, 0.131, 12.753], [6.62, 1.285, 17.049], [5.28, 3.26, 13.796], [9.2, 8.908, 17.89], [0.203, 0.107, 13.401], [4.996, 8.969, 17.849], [2.245, 4.869, 19.608], [7.749, 5.397, 11.296], [10.31, 6.566, 11.451], [8.799, 2.862, 15.158], [2.358, 3.794, 17.697], [1.466, 10.07, 19.644]]}, "structure_after_r2SCAN": {"cell_angstrom": [10.5, 10.5, 29.0], "elements": "Si O Si Si Si O O Si O O Si O O O O O Si O Si O O O O Si O Si Si O O O O Si O O O Si Si Si O O O Si Si Si Si O Si O O O O O O Si O O Si O O O O O O O O O Si O O Si O O Hf Hf O O O O Hf O Hf O O O O O O O Hf O O O O Hf Hf O O O Hf Hf O O Hf Hf O O O Hf O O O O O O O Hf Hf O Hf O O O O O O O O Hf O Hf O Hf Hf O O Hf O Hf O Hf O Hf Hf O Ca O O O O O O In In Ca O In O In O O In O In", "tags": "0001010000011000011101010110001101000011101101101010110000110100111010112122212111221112112122221221222122112211222122111122111212112112212211111111111111111111111", "positions_angstrom": [[4.517, 4.554, 6.326], [3.075, 4.313, 7.02], [4.161, 9.939, 6.343], [5.235, 7.61, 13.192], [8.043, 7.101, 6.409], [4.324, 0.714, 10.339], [4.951, 3.144, 5.67], [3.866, 0.668, 8.824], [1.1, 3.578, 8.686], [8.564, 9.489, 8.775], [5.426, 1.963, 6.687], [0.563, 1.214, 11.467], [3.22, 10.012, 12.335], [9.339, 2.092, 8.414], [1.422, 2.11, 6.579], [8.844, 5.83, 5.812], [1.598, 0.598, 7.16], [5.767, 8.811, 12.325], [4.14, 0.76, 11.935], [8.809, -0.358, 11.306], [9.036, 8.365, 6.471], [1.203, 8.356, 12.408], [6.899, 2.22, 7.252], [8.732, 6.442, 11.611], [2.257, 0.732, 8.638], [6.122, 5.389, 11.271], [9.064, 8.983, 10.21], [7.51, 6.721, 7.906], [4.508, 1.939, 8.041], [8.569, 0.456, 6.518], [8.206, 7.693, 10.718], [0.916, 7.431, 11.0], [5.689, 4.797, 7.433], [3.649, 7.378, 12.829], [2.621, 10.382, 6.124], [6.006, 6.187, 8.205], [9.541, 4.578, 6.528], [8.461, 1.982, 7.033], [5.935, 6.257, 12.665], [5.735, 6.051, 9.806], [0.121, 8.542, 10.104], [9.264, 9.726, 7.307], [2.685, 8.665, 13.074], [9.341, 6.231, 14.547], [1.624, 3.633, 7.133], [8.252, 5.082, 15.099], [10.434, 2.636, 11.872], [5.227, 0.574, 5.872], [5.581, 1.069, 12.603], [0.638, 4.596, 6.269], [2.688, 8.942, 14.631], [5.017, 7.252, 7.485], [0.216, 9.916, 14.967], [5.818, 8.423, 16.261], [9.304, 4.631, 8.162], [4.519, 5.859, 5.335], [5.155, 7.275, 5.858], [0.322, 10.137, 7.352], [5.132, 4.168, 11.548], [6.295, 7.018, 16.978], [6.736, 7.377, 5.474], [9.389, 7.477, 15.585], [4.384, 8.617, 5.437], [4.37, 9.854, 7.983], [2.205, 6.721, 10.471], [9.844, 3.484, 10.624], [2.221, 2.598, 13.462], [8.979, 3.137, 6.011], [5.34, 7.848, 14.806], [10.008, 3.449, 9.047], [3.4, 2.15, 12.416], [3.642, 0.956, 16.151], [3.577, 2.829, 21.825], [0.047, 7.279, 17.84], [8.82, 1.418, 21.339], [3.579, 1.457, 23.299], [1.83, 3.947, 21.522], [1.396, 8.986, 17.372], [0.078, 2.832, 21.82], [6.88, 8.377, 19.73], [5.379, 7.071, 18.989], [6.786, 5.48, 19.123], [5.326, 1.418, 21.339], [3.575, 6.717, 23.27], [0.08, 3.226, 16.044], [0.021, 8.391, 19.697], [3.964, 8.354, 19.741], [1.832, 9.204, 21.511], [7.348, 5.234, 16.943], [8.504, 10.247, 13.912], [7.078, 4.278, 23.343], [1.373, 6.207, 16.826], [3.574, 4.275, 23.345], [0.081, 8.087, 21.791], [5.326, 5.425, 22.909], [8.826, 3.944, 21.528], [8.834, 6.197, 17.946], [3.583, 9.513, 23.329], [8.83, 0.162, 22.917], [1.986, 10.284, 15.881], [5.325, 3.945, 21.533], [0.08, 4.277, 23.338], [7.08, 8.084, 21.795], [3.205, 1.955, 17.806], [0.077, 6.717, 23.263], [5.323, 6.672, 21.317], [5.223, 1.72, 18.265], [10.102, 2.148, 17.874], [5.335, 9.202, 21.514], [1.83, 6.677, 21.313], [6.842, 9.644, 15.945], [7.063, 0.204, 18.728], [7.075, 1.459, 23.3], [0.082, 9.515, 23.329], [0.08, 1.458, 23.29], [8.633, 9.677, 19.368], [3.582, 8.084, 21.792], [7.075, 6.717, 23.271], [5.152, 10.16, 19.373], [0.31, 5.715, 19.266], [4.115, 5.557, 19.017], [8.578, 3.669, 17.704], [8.822, 6.673, 21.314], [7.084, 9.514, 23.334], [10.071, 0.527, 19.134], [6.856, 2.398, 15.095], [1.351, 1.19, 17.433], [1.829, 5.425, 22.902], [1.558, 1.355, 14.198], [7.075, 2.831, 21.826], [10.391, 3.193, 19.605], [8.934, 4.735, 19.446], [8.827, 5.425, 22.904], [8.854, 1.064, 16.559], [8.687, 6.829, 13.183], [5.333, 0.163, 22.918], [1.833, 1.421, 21.337], [1.488, 4.604, 15.743], [8.83, 9.202, 21.512], [1.833, 0.163, 22.915], [3.28, 0.363, 19.17], [5.477, 3.79, 19.106], [8.945, 9.525, 15.762], [0.235, 5.468, 14.375], [2.913, 4.815, 11.15], [3.547, 3.111, 19.684], [5.773, 4.062, 17.144], [9.328, 2.412, 13.026], [1.238, 3.495, 12.458], [2.911, 3.743, 14.407], [7.196, 3.101, 19.823], [7.122, -0.246, 12.501], [6.68, 1.28, 16.832], [5.287, 3.118, 13.674], [9.04, 8.854, 17.661], [-0.102, 0.028, 12.984], [4.976, 8.954, 17.57], [2.164, 4.846, 19.304], [7.752, 5.185, 11.273], [10.306, 6.245, 11.291], [8.845, 2.864, 14.968], [2.338, 3.757, 17.427], [1.444, 9.961, 19.252]]}, "run_times": ["melt and quench of 2 cells with the learned potential PET-MAD, 64 runs (163 atoms): 2,152 to 5,158 s each on 4 vCPUs (AMD EPYC, Intel Xeon).", "r²SCAN relaxation, 127 runs (163 atoms): 127 to 1,056 s each on 16 vCPUs (AMD EPYC, Intel Xeon).", "HSE06 single point, 4 runs (163 atoms): 449 to 488 s each on 16 vCPUs (AMD EPYC)."]}